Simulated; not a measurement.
{"formula": "BiFe2ScO6", "space_group": "R3", "property": "lattice thermal conductivity", "of": {"temperature_K": 300}, "method": {"name": "the phonons' Boltzmann equation with three-phonon, four-phonon and isotope scattering but none by spins, and wave-like tunnelling between branches, on forces from r²SCAN+U", "program": "The DFT code, phono3py 4.13 and FourPhonon 1.3, with our own scripts for the force constants", "known_error": "In our test of r²SCAN near 300 K on 44 crystals that are bonded in three dimensions, it lay typically 13% above single crystals' measured values and 50% above polycrystals', and one in ten was off by a factor of 2. None of those was a metal or a magnet, or held hydrogen."}, "notes": ["The crystal is taken as perfectly ordered, and any mixing of its elements on one kind of site, as in a solid solution, would usually lower the conductivity, and greatly if their masses differ widely.", "The conductivity is a mean over directions, for the perfect lattice as it is at 0 K, whether or not that survives to this temperature.", "The force constants were fitted to the forces in 142 randomly displaced supercells, with Born charges found by perturbation theory with PBEsol+U, on the crystal as relaxed in that, with a U of 3.5 eV on Fe.", "The forces are those of the ferrimagnetic state that was calculated, at 0 K. Heat that the spins carry is left out, and so is their scattering of phonons. That scattering would lower the lattice's part, above all where the spins are disordered. In our test at 300 K, MnF₂, MnO and MnTe, and NiO and Fe₂O₃ with a U, came out at 0.7 to 1.4 times their measured conductivities, but Cr₂O₃ at 3.4 times.", "The strongest bonds set the cubic forces' share, which says little of a loosely held atom.", "The carriers' medians are weighted by the heat that each mode carries, and that of the free path needn't be the product of the other two. These medians follow whichever modes still carry the heat, so more scattering can raise them.", "Branches are counted from the lowest at each wavevector.", "The phonons' mesh has 1,089 wavevectors, and a listed mode's share of the heat is that of all its equivalent wavevectors together. The modes nearest Γ also stand for the longer waves that the mesh misses, so their shares, and those of the lowest frequencies, depend on the mesh.", "Tunnelling between branches is in the conductivity, and is left out of the shares of the heat and of the medians.", "An element's sites are numbered in the order in which the structure lists them.", "The heat capacity and the diffusivity too are the vibrations' alone.", "Wavevectors q are in the reciprocal axes of the conventional cell.", "The vibrations are calculated without spin–orbit coupling, which can shift them with such heavy atoms.", "The remaining notes are on the crystal's structure and ground state.", "In our tests on oxides, the gap in r²SCAN with a U missed measured ones by 0.5 eV on average, and was about as often too wide as too narrow.", "r²SCAN+U can choose the wrong magnetic order, or give one to a crystal that really has none."], "values": {"conductivity_W_per_m_K": 4.1, "conductivity_by_axis_W_per_m_K": {"a": 4.2, "b": 4.2, "c": 3.9}, "isotopically_pure_conductivity_W_per_m_K": 4.1, "conductivity_in_100_nm_grains_W_per_m_K": 2.6, "conductivity_by_axis_within_one_100_nm_grain_W_per_m_K": {"a": 2.7, "b": 2.7, "c": 2.4}, "frequency_below_which_heat_is_carried_in_100_nm_grains_cm-1": {"50%": 59, "90%": 254}, "percent_of_heat_by_the_lowest_three_branches_in_100_nm_grains": 70, "lattice_thermal_diffusivity_mm2_per_s": 1.4, "isochoric_heat_capacity_MJ_per_m3_K": 2.86, "heat_carriers": {"median_free_path_nm": 60, "median_speed_km_per_s": 3.0, "median_lifetime_ps": 21, "percent_of_heat_capacity_that_carries_half_the_heat": 0.27}, "frequency_below_which_heat_is_carried_cm-1": {"50%": 45, "90%": 204}, "percent_of_heat_by_frequency_cm-1": {"0 to 50": 58, "50 to 100": 25, "100 to 150": 3, "150 to 200": 5, "200 to 250": 4, "250 to 300": 2, "over 300": 4}, "percent_of_heat_by_branch": {"1": 22, "2": 34, "3": 27, "4": 2, "5": 2, "6": 3, "7 to 30": 11}, "modes_that_carry_the_most_heat": [{"branch": 3, "at": "q = (1/11, 0, 0)", "equivalent_wavevectors": 6, "frequency_cm-1": 42, "speed_km_per_s": 6.2, "lifetime_ps": 30, "percent_of_heat": 10.0}, {"branch": 2, "at": "q = (1/11, 0, 0)", "equivalent_wavevectors": 6, "frequency_cm-1": 22, "speed_km_per_s": 3.3, "lifetime_ps": 60, "percent_of_heat": 5.7}, {"branch": 2, "at": "q = (1/11, 0, 1/3)", "equivalent_wavevectors": 6, "frequency_cm-1": 34, "speed_km_per_s": 3.1, "lifetime_ps": 58, "percent_of_heat": 5.0}, {"branch": 1, "at": "q = (1/11, 0, 0)", "equivalent_wavevectors": 6, "frequency_cm-1": 20, "speed_km_per_s": 3.0, "lifetime_ps": 60, "percent_of_heat": 4.7}, {"branch": 2, "at": "q = (0, 1/11, 1/3)", "equivalent_wavevectors": 6, "frequency_cm-1": 35, "speed_km_per_s": 3.2, "lifetime_ps": 47, "percent_of_heat": 4.4}, {"branch": 3, "at": "q = (0, 0, 1/3)", "equivalent_wavevectors": 2, "frequency_cm-1": 45, "speed_km_per_s": 5.2, "lifetime_ps": 38, "percent_of_heat": 4.4}, {"branch": 1, "at": "q = (0, 1/11, 1/3)", "equivalent_wavevectors": 6, "frequency_cm-1": 32, "speed_km_per_s": 3.0, "lifetime_ps": 50, "percent_of_heat": 4.0}, {"branch": 2, "at": "q = (1/11, 1/11, 0)", "equivalent_wavevectors": 6, "frequency_cm-1": 37, "speed_km_per_s": 3.0, "lifetime_ps": 50, "percent_of_heat": 3.3}], "heat_capacity_weighted_anharmonic_linewidth_percent_of_frequency": 3.3, "cubic_forces_at_classical_thermal_displacements_percent_of_harmonic": 16, "four_phonon_percent_of_heat_carrying_phonons_scattering": 8, "tunnelling_percent_of_conductivity": 13}, "structure": {"cell": {"a": 5.388, "c": 13.927}, "sites": [["Bi", "3a", 0, 0, 0], ["Fe", "3a", 0, 0, 0.2227], ["Fe", "3a", 0, 0, 0.7259], ["Sc", "3a", 0, 0, 0.5132], ["O", "9b", 0.0439, 0.6947, 0.7911], ["O", "9b", 0.0958, 0.3546, 0.2891]], "relaxed_in": "r²SCAN+U (U = 2.5 eV on Fe)", "starting_structure": "a calculated one from the Alexandria database"}, "ground_state": {"method": "r²SCAN+U", "program": "dft", "energy_above_hull_meV_per_atom": 56, "magnetic_order": "ferrimagnetic"}, "notes_on_the_results": {"notes": ["The conductivity would be 7% higher without four-phonon scattering, and unchanged in the relaxation-time approximation.", "Our own correction for the longest sound waves, which phono3py's mesh samples poorly, gives 16% of the conductivity.", "The grains' walls are taken to scatter every phonon. The conductivity in grains includes 0.55 W/(m K) of tunnelling, which was calculated again with the walls' scattering added to the modes' widths. The values by axis within one grain include tunnelling.", "Tunnelling isn't calculated again for the mean values without four-phonon scattering and with one isotope of each element, but is held at 0.55 W/(m K).", "By the fitted force constants, the lowest optical mode at Γ is 128 cm⁻¹, moving the atoms mostly perpendicular to c, with 51% of its kinetic energy on Bi, 22% on O (14% on O1) and 18% on Fe (14% on Fe1); and the lowest mode of the waves that double the cell, at q = (0, 1/2, 1), is 64 cm⁻¹, moving the atoms mostly perpendicular to c, with 83% of its kinetic energy on Bi and 12% on Fe. A mode can be low because its atoms are heavy, so these shares needn't show which atom is held most loosely.", "A separate calculation of its harmonic spectrum, by frozen waves, found no imaginary mode at its own wavevectors.", "The remaining notes are on the crystal's structure and ground state.", "Its opposed Fe moments are equal, as in an antiferromagnet, and it counts as ferrimagnetic only because no symmetry relates their sites."]}, "run_times": {"this_property": ["Drawing of randomly displaced supercells: 2 s on 4 vCPUs (Intel Xeon).", "r²SCAN+U single point, 110 runs (spin-polarised): from 9 s (40 atoms, 2×2×2 k-mesh) to 45 s (50 atoms, 9 k-points) on 16 vCPUs, summing to 33 min.", "r²SCAN+U single point, 36 runs (30 atoms, spin-polarised): from 22 s (9 k-points) to 41 s (12 k-points) on 4 vCPUs (Intel Xeon), summing to 19 min.", "PBEsol+U single point, 2 runs (10 atoms, spin-polarised): 12 s (98 k-points) and 30 s (7×7×7 k-mesh) on 4 vCPUs (Intel Xeon).", "PBEsol+U relaxation (10 atoms, 98 k-points, spin-polarised, 7 steps): 24 s on 4 vCPUs (Intel Xeon).", "PBEsol+U single point with band energies (10 atoms, 7×7×7 k-mesh, bands at 94 k-points, spin-polarised): 17 s on 16 vCPUs (Intel Xeon).", "PBEsol+U single point with band energies, 2 runs (10 atoms, 7×7×7 k-mesh, spin-polarised): 30 s (bands at 37 k-points) and 33 s (bands at 41 k-points) on 4 vCPUs (Intel Xeon).", "PBEsol+U DFPT permittivity and Born charges with their ground state (10 atoms, 5×5×5 k-mesh, further k-points of its own for the field's response, spin-polarised): 23 s on 16 vCPUs (Intel Xeon).", "phono3py and FourPhonon, phonon Boltzmann transport with three-phonon scattering and randomly sampled four-phonon processes, after a fit of force constants to given forces (10 atoms, 1,089 three-phonon q-points): 3.6 min on 16 vCPUs (AMD EPYC).", "Together these used 11 vCPU-hours."]}}